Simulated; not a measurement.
{"formula": "La6RhIr", "space_group": "P-31c", "property": "relaxed structure and formation energy", "method": {"name": "r²SCAN", "program": "dft", "known_error": "On alloys and other crystals with few anions or none in our tests, it missed measured formation enthalpies by 0.05 eV per atom and volumes by 1.5% on average. Its competing phases and elements may have used any of our builds. Put on one zero, their energies agreed within 0.13 meV per atom in nine of ten, but about one magnetic run in fifty ended in another state."}, "notes": ["A learned potential took the relaxation's first steps, and DFT finished it. No distortion of lower symmetry was looked for, except any that an order of spins or orbitals brings, so the crystal may be unstable against one.", "The values with spin–orbit coupling rest on a further run, with no atom moved. All the others leave it out.", "The hull is built from a list of measured and predicted phases of these elements, in the same method. Most of those were relaxed by a learned potential and then loosely by DFT, which in a few left the potential's cell as it was.", "In our tests the cohesive energies of 22 transition metals missed by 0.4 eV per atom on average, and a compound carries its elements' errors in proportion.", "The states at the Fermi level are averaged over about 0.1 eV.", "The formation energy is relative to double hcp La, fcc Rh and fcc Ir.", "Our list of phases has no other structure of this formula, so none was compared."], "values": {"formation_energy_eV_per_atom": -0.445, "energy_above_hull_meV_per_atom": 61, "cohesive_energy_eV_per_atom": 4.96, "band_gap_eV": 0.0, "states_at_fermi_level_per_eV_per_atom": 1.19, "unenhanced_sommerfeld_coefficient_mJ_per_K2_per_mol_of_atoms": 2.79, "density_g_per_cm3": 6.61, "volume_Å3_per_atom": 35.44, "magnetic_order": "none", "formation_energy_with_spin_orbit_eV_per_atom": -0.436, "band_gap_with_spin_orbit_eV": 0.0, "states_at_fermi_level_with_spin_orbit_per_eV_per_atom": 1.16, "dimensions_of_bonding": 3, "is_polar": false, "nearest_neighbours_Å": {"La–Ir": 2.87, "La–Rh": 2.88}, "neighbours": {"La": "1 Ir at 2.87 Å, 1 Rh at 2.88 Å (Ir–La–Rh 132°) and 12 La at 4.01 to 4.11 Å", "Rh": "6 La at 2.88 Å [octahedron]", "Ir": "6 La at 2.87 Å [octahedron]"}, "lowest_mixture_of_other_formulas": [{"formula": "La3Ir", "space_group": "Pnma", "share_of_atoms": 0.5, "formation_energy_eV_per_atom": -0.535, "structure_is_from": "the Materials Project"}, {"formula": "La7Rh3", "space_group": "P6_3mc", "share_of_atoms": 0.417, "formation_energy_eV_per_atom": -0.572, "structure_is_from": "the Materials Project"}, {"formula": "La", "share_of_atoms": 0.083}], "energy_above_that_mixture_meV_per_atom": 61}, "structure": {"cell": {"a": 6.968, "c": 13.486}, "sites": [["La", "12i", -0.0004, 0.3348, 0.6247], ["Rh", "2b", 0, 0, 0], ["Ir", "2c", "1/3", "2/3", 0.25]], "relaxed_in": "r²SCAN", "before_relaxation": {"source": "a calculated one from the Alexandria database", "space_group": "P-31c", "cell": {"a": 6.965, "c": 13.476}, "sites": [["La", "12i", 0.0015, 0.3365, 0.6247], ["Rh", "2b", 0, 0, 0], ["Ir", "2c", "1/3", "2/3", 0.25]]}}, "notes_on_the_results": {"notes": ["No lower state came from starting with parallel or opposed spins."]}, "run_times": {"relaxation_and_ground_state": ["The learned potential PET-MAD, first guess at the structure, which DFT may not use (16 atoms): 14 s on 4 vCPUs (AMD EPYC).", "r²SCAN single point, 2 runs (16 atoms): 18 s (108 k-points, light settings) and 56 s (32 k-points, spin-polarised) on 4 vCPUs (Intel Xeon).", "r²SCAN single point, 14 runs (16 atoms, 108 k-points, spin-polarised, light settings): 15 to 58 s each on 16 vCPUs, summing to 7.8 min.", "r²SCAN relaxation, 3 runs (16 atoms): from 10 s (75 k-points, 4 steps) to 15 s (196 k-points, 3 steps) on 16 vCPUs (AMD EPYC), summing to 36 s.", "r²SCAN single point with band energies (16 atoms, 108 k-points, bands at 69 k-points): 25 s on 16 vCPUs (AMD EPYC).", "r²SCAN single point with density of states (16 atoms, 48 k-points, 384-point k-mesh for the density of states): 12 s on 16 vCPUs (AMD EPYC).", "r²SCAN+SOC single point with density of states (16 atoms, 48 k-points, 384-point k-mesh for the density of states): 4.0 min on 16 vCPUs (Intel Xeon).", "Together these used 3.6 vCPU-hours."]}}